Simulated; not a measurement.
{"formula": "K2AsH", "space_group": "Cmcm", "property": "lattice thermal conductivity", "of": {"temperature_K": 600}, "method": {"name": "the phonons' Boltzmann equation with three-phonon, four-phonon and isotope scattering, and wave-like tunnelling between branches, on forces from r²SCAN+rVV10", "program": "The DFT code, phono3py 4.13 and FourPhonon 1.3, with our own scripts for the force constants", "known_error": "In our tests near 300 K, some in PBEsol, crystals that were too anharmonic for this method or had imaginary modes came out at 0.3 to 4 times the measured value."}, "notes": ["The crystal is taken as perfectly ordered, and any mixing of its elements on one kind of site, as in a solid solution, would usually lower the conductivity, and greatly if their masses differ widely.", "Wavevectors q are in the reciprocal axes of the conventional cell.", "The remaining notes are on the crystal's structure and ground state.", "The gap in r²SCAN+rVV10 is typically 20 to 30% too narrow, by our tests."], "caution": "Some of these results are doubtful; see the notes after them.", "values": {"conductivity_W_per_m_K": null}, "structure": {"cell": {"a": 8.081, "b": 7.527, "c": 8.075}, "sites": [["K", "8e", 0.2485, 0, 0], ["As", "4c", 0, 0.255, 0.25], ["H", "4c", 0, 0.0501, 0.25]], "relaxed_in": "r²SCAN+rVV10", "starting_structure": "a calculated one from the Alexandria database"}, "ground_state": {"method": "r²SCAN+rVV10", "program": "dft", "energy_above_hull_meV_per_atom": 0, "magnetic_order": "none"}, "notes_on_the_results": {"notes": ["The conductivity isn't settled, since in displacements as large as thermal motion's at 600 K the cubic forces are 44.2% of the harmonic ones, and we trust force constants of the lattice at rest only up to 30%. The fitted force constants give no imaginary phonon.", "The calculation gives its phonons a mean width of 30.7% of their frequencies, counting none as over 100%, which is too wide for the method, whose limit is 8%. That width may be the method's error, since the crystal has stiff bonds, with phonons up to 2018 cm⁻¹, and where such bonds swing, as in a molecular ion, this method can overstate four-phonon scattering. Without four-phonon scattering, whose calculated rates are unsure once they are so high, the mean width would be 2.6%. The solution itself came to 0.97 W/(m K), as a mean over directions. That and the figures below may be far off, and count as no values. In our tests, crystals that were too anharmonic mostly came out at 0.4 to 0.9 times their measured conductivities, but CuI at 4 times. The force constants were fitted to the forces in 140 randomly displaced supercells, with Born charges found by perturbation theory with r²SCAN.", "By direction, the solution came to 0.78 W/(m K) along a, 1.34 along b and 0.80 along c.", "The heat capacity is 1.24 MJ/(m³ K). In displacements as large as classical thermal motion's, the cubic forces are 44% of the harmonic ones. The strongest bonds set that figure, which says little of a loosely held atom. Over all the modes, most of which carry little heat, the phonons' widths are on average 30.7% of their frequencies, and would be 2.6% without four-phonon scattering. Four-phonon collisions make 39% of the scattering of those that carry the heat.", "Half of the heat is carried by phonons below 36 cm⁻¹, and nine tenths below 80, in a spectrum that reaches 2018 and whose widest gap runs from 421 to 2002. Half is carried by free paths of over 6.9 nm, in modes that hold 1.6% of the heat capacity. Half is carried by phonons that are faster than 1.9 km/s, and half by those that live longer than 3.2 ps. These medians follow whichever modes still carry the heat, so more scattering can raise them.", "By frequency, in steps of 20 cm⁻¹ from zero, the shares of the heat are 26, 30, 23, 11, 5 and 3%, with 2% above 120. By branch, counted from the lowest at each wavevector, the first 6 carry 22, 29, 28, 6, 5 and 1%, and the other 18 together 8%.", "These are the 8 modes with the largest shares of the heat on this mesh of 1,458 wavevectors, each with its number of equivalent wavevectors, its frequency, speed and lifetime, and their joint share: branch 2 at q = (1/9, 1/9, 0), ×4, 14 cm⁻¹, 2.0 km/s, 58 ps, 2.7%; branch 3 at q = (0, 0, 1/9), ×2, 16 cm⁻¹, 3.5 km/s, 34 ps, 2.6%; branch 3 at q = (0, 1/9, 0), ×2, 17 cm⁻¹, 3.5 km/s, 29 ps, 2.4%; branch 2 at q = (0, 1/9, 1/9), ×4, 14 cm⁻¹, 2.0 km/s, 48 ps, 2.3%; branch 3 at q = (1/9, 0, 0), ×2, 16 cm⁻¹, 3.5 km/s, 29 ps, 2.2%; branch 2 at q = (1/9, 1/9, 1/9), ×8, 17 cm⁻¹, 2.2 km/s, 18 ps, 1.7%; branch 3 at q = (0, 1/9, 1/9), ×4, 21 cm⁻¹, 3.1 km/s, 13 ps, 1.4%; branch 1 at q = (1/9, 1/9, 1/9), ×8, 14 cm⁻¹, 1.7 km/s, 26 ps, 1.4%. The modes nearest Γ also stand for the longer waves that the mesh misses, so their shares, and those of the lowest frequencies, depend on the mesh. The four-phonon rates are sampled at random, so the lifetime and share of a mode that is scattered mostly that way can be far off.", "It would be 96% higher without four-phonon scattering, the same with one isotope of each element, and 1% lower by relaxation times, which treat every collision as resisting the flow. The rise without four-phonon scattering is more than those collisions' share suggests, partly since it rests on modes with little other scattering, which are sampled coarsely. Tunnelling between modes gives 32% of it, or 0.31 W/(m K), which is left out of the shares of the heat above. Our own correction for the longest sound waves, which phono3py's mesh samples poorly, gives 7% of the conductivity. In grains of 100 nm, whose walls scatter every phonon, it is 0.86 W/(m K), or 89% as much. That includes 0.31 W/(m K) of tunnelling, which was calculated again with the walls' scattering added to the modes' widths. Of the heat in those grains, tunnelling aside, half is carried below 41 cm⁻¹ and nine tenths below 84, and the lowest three branches carry 76%. With tunnelling, the conductivity within such a grain is 0.67 W/(m K) along a, 1.22 along b and 0.70 along c. Tunnelling isn't calculated again for the mean values without four-phonon scattering and with one isotope of each element, but is held at 0.31 W/(m K).", "By the fitted force constants, the lowest optical mode at Γ is 71 cm⁻¹, with 77% of its kinetic energy on As and 22% on K; and the lowest mode of the waves that double the cell, at q = (0, 0, 1/2), is 34 cm⁻¹, moving the atoms mostly along b, with 52% of its kinetic energy on K and 47% on As. Under 40 cm⁻¹ the fit can be off by tens of cm⁻¹, and can hide a weak instability. A mode can be low because its atoms are heavy, so these shares needn't show which atom is held most loosely.", "At 600 K its phonons are strongly damped. Heat then also shifts their frequencies, which is left out, and can change the value by a third or more. The widths and the four-phonon share may be too high, and the conductivity too low, since the crystal has stiff bonds, with phonons up to 2018 cm⁻¹, and where such bonds swing, as in a molecular ion, this method can overstate four-phonon scattering. Hydrogen's zero-point motion is large, and its effect on the force constants is left out. In our test, r²SCAN gave LiH 1.5 times its measured conductivity, and NaH 3 times a pressed pellet's.", "A separate calculation of its harmonic spectrum, by frozen waves, found no imaginary mode at its own wavevectors."]}, "run_times": {"this_property": ["Drawing of randomly displaced supercells: 2 s on 4 vCPUs (AMD EPYC).", "r²SCAN+rVV10 single point, 130 runs: from 4 s (32 atoms, 2×2×2 k-mesh) to 24 s (40 atoms, 2×2×2 k-mesh) on 16 vCPUs, summing to 25 min.", "r²SCAN+rVV10 single point, 14 runs (24 atoms): from 9 s (6 k-points) to 29 s (2×2×2 k-mesh) on 4 vCPUs (Intel Xeon), summing to 3.2 min.", "r²SCAN DFPT permittivity and Born charges with their ground state (8 atoms, 96 k-points, further k-points of its own for the field's response): 23 s on 16 vCPUs (Intel Xeon).", "phono3py and FourPhonon, phonon Boltzmann transport with three-phonon scattering and randomly sampled four-phonon processes, after a fit of force constants to given forces (8 atoms, 1,458 three-phonon q-points): 5.4 min on 16 vCPUs (AMD EPYC).", "Together these used 8.5 vCPU-hours."]}}